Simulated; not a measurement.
{"formula": "TcIr", "space_group": "P-6m2", "property": "plasma frequency and Fermi velocity", "method": {"name": "r²SCAN", "program": "The DFT code and BoltzTraP2 26.3.1", "known_error": "In our tests on 28 metals, its plasma frequencies missed the measured ones by 13% in the median and were mostly too high, most of all in the magnets Fe and FeSn, at 1.7 and 2.6 times the measured."}, "notes": ["BoltzTraP2 interpolated the bands from 488 irreducible k-points. The sums over the Fermi surface are at 300 K, without spin–orbit coupling. The plasma frequency is Drude's, unscreened. All electrons are taken to have one mean free path λ, which isn't calculated. Correlations that make electrons heavier are left out."], "values": {"plasma_frequency_eV": 7.95, "rms_fermi_velocity_1e5_m_per_s": 6.95, "resistivity_times_mean_free_path_1e-16_ohm_m2": 5.52, "lowest_plasma_frequency_eV": 7.8, "highest_plasma_frequency_eV": 8.22, "resistivity_times_mean_free_path_along_best_axis_1e-16_ohm_m2": 4.89, "resistivity_times_mean_free_path_along_worst_axis_1e-16_ohm_m2": 5.9}, "structure": {"cell": {"a": 2.734, "c": 4.354}, "sites": [["Tc", "1a", 0, 0, 0], ["Ir", "1d", "1/3", "2/3", 0.5]], "relaxed_in": "r²SCAN", "starting_structure": "a calculated one from the Materials Project"}, "ground_state": {"method": "r²SCAN", "program": "dft", "energy_above_hull_meV_per_atom": 92, "magnetic_order": "none"}, "notes_on_the_results": {"notes": ["The plasma frequency is 7.80 eV in the ab plane and 8.22 along c, with a root mean square of 7.95. On their own k-mesh, these sums have 0.70 states per eV and atom at the Fermi level.", "The resistivity times λ is 5.90 × 10⁻¹⁶ Ω m² in the ab plane and 4.89 along c, with a harmonic mean of 5.52.", "The remaining notes are on the crystal's structure and ground state.", "The crystal lies 92 meV per atom above another structure of this formula, one from OQMD in space group Pmma."]}, "run_times": {"this_property": ["r²SCAN single point with band energies, 3 runs (2 atoms, 1,764 k-points): from 10 s (bands at 198 k-points) to 12 s (bands at 488 k-points) on 4 vCPUs (Intel Xeon), summing to 33 s.", "BoltzTraP2, band interpolation and Boltzmann transport, 2 runs (2 atoms, 4 bands): 9 s (198 irreducible k-points) and 11 s (488 irreducible k-points) on 4 vCPUs (Intel Xeon).", "Together these used 3.5 vCPU-minutes."]}}